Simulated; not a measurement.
{"formula": "Ni3PtO6", "space_group": "P2_1/c", "property": "plasma frequency and Fermi velocity", "method": {"name": "r²SCAN+U (U = 2.4 eV on Ni)", "program": "The DFT code and BoltzTraP2 26.3.1", "known_error": "In our tests on 28 metals, its plasma frequencies missed the measured ones by 13% in the median and were mostly too high, most of all in the magnets Fe and FeSn, at 1.7 and 2.6 times the measured."}, "notes": ["BoltzTraP2 interpolated the bands from 5833 irreducible k-points. The sums over the Fermi surface are at 300 K, without spin–orbit coupling. The plasma frequency is Drude's, unscreened. All electrons are taken to have one mean free path λ, which isn't calculated. Correlations that make electrons heavier are left out.", "These figures depend on the U, and this method can leave a real Mott insulator metallic.", "These are the figures of the magnetic order that is given, and can change much with that order.", "The remaining notes are on the crystal's structure and ground state.", "r²SCAN+U can choose the wrong magnetic order, or give one to a crystal that really has none."], "caution": "The crystal's structure or ground state is in some doubt; see the notes after the results.", "structure": {"cell": {"a": 5.085, "b": 5.113, "c": 9.105, "beta": 123.36}, "sites": [["Ni", "2a", 0, 0, 0], ["Ni", "4e", 0.2009, 0.0566, 0.7032], ["Pt", "2d", 0.5, 0, 0.5], ["O", "4e", 0.1253, 0.1771, 0.4627], ["O", "4e", 0.1968, 0.6962, 0.39], ["O", "4e", 0.4151, 0.1029, 0.2687]], "relaxed_in": "r²SCAN+U (U = 2.4 eV on Ni)", "starting_structure": "a calculated one from the Alexandria database"}, "values": {"plasma_frequency_eV": 1.22, "rms_fermi_velocity_1e5_m_per_s": 1.37, "resistivity_times_mean_free_path_1e-16_ohm_m2": 48.9, "lowest_plasma_frequency_eV": 1.07, "highest_plasma_frequency_eV": 1.39, "resistivity_times_mean_free_path_along_best_axis_1e-16_ohm_m2": 37.3, "resistivity_times_mean_free_path_along_worst_axis_1e-16_ohm_m2": 64.0, "spin_polarisation_of_current_percent": 100}, "ground_state": {"method": "r²SCAN+U", "program": "dft", "energy_above_hull_meV_per_atom": 102, "magnetic_order": "ferromagnetic"}, "notes_on_the_results": {"notes": ["The plasma frequency is 1.39 eV at 15° from c, 1.17 at 15° from the normal to the bc plane and 1.07 along b, with a root mean square of 1.22.", "The resistivity times λ is 37.3 × 10⁻¹⁶ Ω m² at 16° from the normal to the ab plane, 53.0 at 16° from a and 64.0 along b, with a harmonic mean of 48.9.", "The mean plasma frequency is 1.22 eV for the majority spin and 0.00 eV for the minority spin, which add in squares. In these sums the two spins have 0.30 and 0.00 states per eV and atom. With one relaxation time, the current's spin polarisation is 100%, in favour of the majority spin.", "The remaining notes are on the crystal's structure and ground state.", "Another structure of this formula, one from Alexandria in space group R3, lies 85 meV per atom below the crystal.", "The crystal comes out as a metal with its U, which suits insulators: a U favours moments, and an order of charges or orbitals that would open a gap can be missed."]}, "run_times": {"this_property": ["r²SCAN+U single point with band energies, 31 runs (20 atoms, 480 k-points, spin-polarised): from 42 s (bands at 346 k-points) to 2.1 min (bands at 365 k-points) on 16 vCPUs, summing to 45 min.", "BoltzTraP2, band interpolation and Boltzmann transport, 4 runs (20 atoms, 11 bands): from 4 s (112 irreducible k-points) to 23 s (2,072 irreducible k-points) on 4 vCPUs (Intel Xeon), summing to 37 s.", "BoltzTraP2, band interpolation and Boltzmann transport (20 atoms, 11 bands, 5,833 irreducible k-points): 76 s on 32 vCPUs (AMD EPYC).", "Together these used 13 vCPU-hours."]}}